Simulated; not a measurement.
{"material": "amorphous Ti₀.₈Sc₀.₂O₁.₉ on InAs", "family": "amorphous insulators on silicon, germanium and other cubic channels", "design": {"channel": "InAs", "host": "Ti", "guest": "Sc", "share": 0.2, "nitrogen": 0}, "what": "one periodic stack of amorphous Ti₀.₈Sc₀.₂O₁.₉ and InAs(001), with two interfaces", "formula": "In48Sc10Ti40As40O107", "method": "A stack is periodic, with two abrupt interfaces on InAs(001), and has no native oxide, interlayer, hydrogen or fixed charge. Both of the channel's faces end in In. The insulator has just enough extra anions to take the electrons of the faces' cut bonds. The insulator was melted and quenched between the faces by the learned potential PET-MAD, with every mass set to 25 u, under restraints that keep the channel whole, its back bonds free of anions, the anions apart and the film unpolarised. Then r²SCAN relaxed it for up to about eight steps at one k-point, with the channel's inner planes held, and lined up the two sides by the potentials at their atoms. The insulator's edges are medians over 6 cells of the glass alone, which PET-MAD quenched and r²SCAN relaxed. They are from PBE0 with 1/ε∞ of exact exchange, in one snapshot of PET-MAD's zero-point and 300 K vibrations. The channel's edges are HSE06's at r²SCAN's lattice, with the valence edge raised as spin–orbit coupling raises r²SCAN's. The code is our DFT code, but for the channel's lattice and spin–orbit shift and the glass's ε∞, which are VASP's.", "check_against_measurements": {"summary": "This method failed its check, against internal photoemission from one group on 12 channels and photoemission from seven groups on silicon. Between channels, a change in the insulator's conduction edge over the channel's valence edge was 0.68 eV off (root mean square), where 0.5 was allowed and predicting no change gives 0.70. A change of insulator was 0.69 eV off for electrons, against 0.64, and 0.87 for holes, against 0.92. Without silica, both were about twice as far off as predicting no change. Against internal photoemission, the conduction edges of insulators other than silica lay 0.5 eV too low on silicon, on average, and 0.5 eV too high on germanium. Barriers for holes were 0.7 eV too high on average, and Al₂O₃'s and HfO₂'s on silicon 0.9 to 2.3 eV too high. Nine of the alloy channels weren't compared, SiGe among them. The channel's gap, which the barrier for electrons subtracts, is unchecked, as are the density, the permittivity and the bonds.", "properties": {}}, "caveats": ["The potential feels no long-range field, and it sets where the ions near the interface end up, and so the interface's dipole. Melting eight pairs again in r²SCAN moved their mean barriers by up to 0.7 eV, and the standard errors leave that out.", "A stack has a gap if r²SCAN gives it over 0.3 eV at its one k-point. The others are averaged in, and the mean is unsound if they are the majority.", "By our own rule, a cell is partly crystallised if its cations' strongest Bragg peak is over half a perfect crystal's. Glassy ones have 0.15 to 0.4 of it, and some lie between.", "The hybrid's gaps of these glasses can miss those of real films by about 2 eV either way. Silica's is 9.9 eV against a measured 8.9 (Afanas'ev and Stesmans, 2000)."], "this_stack": {"electron_barrier_ev": 2.39, "hole_barrier_ev": 2.145, "r2scan_gap_at_one_k_point_ev": 1.316}, "mean_of_all_stacks": {"electron_barrier_ev": 2.13, "hole_barrier_ev": 2.405, "percent_with_a_gap": 100.0}, "partly_crystallised": false, "strongest_bragg_peak_of_the_cations": 0.204, "mean_atom_of_the_channel_faces": {"bonds_to_insulator_anions": 2.438, "bonds_to_insulator_cations": 0.562, "bonds_along_the_face": 0.0, "share_with_under_four_bonds": 0.0}, "largest_force_left_ev_angstrom": 0.078, "quench_ps": 13.8, "structure_from_learned_potential": {"lattice_angstrom": [[12.219, 0.0, 0.0], [0.0, 12.219, 0.0], [0.0, 0.0, 32.243]], "sites_fractional": [["In", 0.9723, 0.9847, 0.4647], ["In", 0.2406, 0.2491, 0.4695], ["In", 0.9929, 0.4986, 0.4724], ["In", 0.2782, 0.7914, 0.4606], ["In", 0.4926, 0.0216, 0.4902], ["In", 0.7359, 0.248, 0.4743], ["In", 0.5169, 0.5153, 0.4584], ["In", 0.7473, 0.7514, 0.4794], ["As", 0.1273, 0.3861, 0.4253], ["As", 0.3763, 0.1225, 0.4296], ["As", 0.1204, 0.8824, 0.4207], ["As", 0.376, 0.6348, 0.4198], ["As", 0.6286, 0.3694, 0.4209], ["As", 0.8663, 0.1332, 0.4253], ["As", 0.618, 0.888, 0.4357], ["As", 0.871, 0.6308, 0.4282], ["In", 0.0027, 0.2535, 0.3794], ["In", 0.2549, 0.0069, 0.3774], ["In", 0.9965, 0.7454, 0.3779], ["In", 0.2505, 0.503, 0.3766], ["In", 0.4947, 0.2439, 0.3782], ["In", 0.7426, 0.9969, 0.3809], ["In", 0.5131, 0.7635, 0.3795], ["In", 0.7549, 0.5045, 0.3781], ["As", 0.125, 0.125, 0.3316], ["As", 0.375, 0.375, 0.3316], ["As", 0.125, 0.625, 0.3316], ["As", 0.375, 0.875, 0.3316], ["As", 0.625, 0.125, 0.3316], ["As", 0.875, 0.375, 0.3316], ["As", 0.625, 0.625, 0.3316], ["As", 0.875, 0.875, 0.3316], ["In", 0.0, 0.0, 0.2842], ["In", 0.25, 0.25, 0.2842], ["In", 0.0, 0.5, 0.2842], ["In", 0.25, 0.75, 0.2842], ["In", 0.5, 0.0, 0.2842], ["In", 0.75, 0.25, 0.2842], ["In", 0.5, 0.5, 0.2842], ["In", 0.75, 0.75, 0.2842], ["As", 0.125, 0.375, 0.2368], ["As", 0.375, 0.125, 0.2368], ["As", 0.125, 0.875, 0.2368], ["As", 0.375, 0.625, 0.2368], ["As", 0.625, 0.375, 0.2368], ["As", 0.875, 0.125, 0.2368], ["As", 0.625, 0.875, 0.2368], ["As", 0.875, 0.625, 0.2368], ["In", 0.0, 0.25, 0.1895], ["In", 0.25, 0.0, 0.1895], ["In", 0.0, 0.75, 0.1895], ["In", 0.25, 0.5, 0.1895], ["In", 0.5, 0.25, 0.1895], ["In", 0.75, 0.0, 0.1895], ["In", 0.5, 0.75, 0.1895], ["In", 0.75, 0.5, 0.1895], ["As", 0.125, 0.125, 0.1421], ["As", 0.375, 0.375, 0.1421], ["As", 0.125, 0.625, 0.1421], ["As", 0.375, 0.875, 0.1421], ["As", 0.625, 0.125, 0.1421], ["As", 0.875, 0.375, 0.1421], ["As", 0.625, 0.625, 0.1421], ["As", 0.875, 0.875, 0.1421], ["In", 0.0051, 0.9917, 0.0927], ["In", 0.2548, 0.2458, 0.0931], ["In", 0.9978, 0.5005, 0.0958], ["In", 0.2443, 0.7551, 0.0937], ["In", 0.4951, 0.0031, 0.0938], ["In", 0.7462, 0.2554, 0.0922], ["In", 0.5037, 0.4988, 0.0929], ["In", 0.7479, 0.7519, 0.0937], ["As", 0.123, 0.3735, 0.0473], ["As", 0.3674, 0.1164, 0.0413], ["As", 0.1325, 0.877, 0.0396], ["As", 0.3723, 0.6291, 0.047], ["As", 0.6226, 0.3776, 0.0414], ["As", 0.8769, 0.1226, 0.0482], ["As", 0.6224, 0.8831, 0.0459], ["As", 0.88, 0.6265, 0.0483], ["In", 0.0224, 0.227, 0.0017], ["In", 0.2421, 0.014, 0.9818], ["In", 0.0235, 0.7261, 0.9982], ["In", 0.2642, 0.4841, 0.0035], ["In", 0.4967, 0.2367, 0.9942], ["In", 0.7473, 0.0154, 0.9966], ["In", 0.468, 0.7828, 0.002], ["In", 0.7596, 0.5051, 0.9977], ["Sc", 0.9336, 0.3413, 0.6915], ["O", 0.8374, 0.0482, 0.8186], ["Ti", 0.7998, 0.904, 0.829], ["Ti", 0.1962, 0.2747, 0.7926], ["O", 0.0395, 0.0698, 0.7811], ["Sc", 0.9949, 0.0851, 0.9196], ["O", 0.07, 0.3814, 0.6549], ["O", 0.1099, 0.5569, 0.6092], ["O", 0.627, 0.138, 0.5014], ["Ti", 0.8625, 0.6442, 0.6768], ["Ti", 0.49, 0.9735, 0.836], ["Ti", 0.4248, 0.7051, 0.8173], ["Ti", 0.3993, 0.8478, 0.9139], ["O", 0.0933, 0.6301, 0.9508], ["Sc", 0.2165, 0.6144, 0.8989], ["O", 0.8511, 0.6677, 0.7302], ["O", 0.8234, 0.319, 0.8893], ["O", 0.8444, 0.6591, 0.884], ["O", 0.6138, 0.5648, 0.5921], ["Ti", 0.0777, 0.8547, 0.6998], ["O", 0.2458, 0.057, 0.5481], ["O", 0.8221, 0.4781, 0.5809], ["O", 0.3578, 0.6171, 0.8589], ["O", 0.7864, 0.4805, 0.8231], ["Ti", 0.8465, 0.1326, 0.5979], ["Sc", 0.3463, 0.1653, 0.5742], ["O", 0.1765, 0.8151, 0.6582], ["O", 0.6934, 0.3207, 0.5347], ["Sc", 0.1157, 0.3293, 0.8781], ["O", 0.6499, 0.7332, 0.89], ["O", 0.2502, 0.7909, 0.9035], ["O", 0.4485, 0.9763, 0.7843], ["O", 0.5136, 0.6165, 0.7087], ["O", 0.9553, 0.8618, 0.8139], ["O", 0.3826, 0.831, 0.6884], ["O", 0.2741, 0.0541, 0.917], ["O", 0.3301, 0.4356, 0.6071], ["O", 0.6137, 0.3077, 0.8344], ["O", 0.2735, 0.5042, 0.9395], ["Sc", 0.0721, 0.7262, 0.6201], ["O", 0.0166, 0.8093, 0.5739], ["Ti", 0.5981, 0.2031, 0.5565], ["O", 0.8093, 0.8844, 0.8833], ["Ti", 0.3773, 0.4122, 0.5494], ["O", 0.7156, 0.8865, 0.9533], ["O", 0.9609, 0.5905, 0.7996], ["Ti", 0.0668, 0.1076, 0.7219], ["Ti", 0.3414, 0.8026, 0.5522], ["O", 0.0072, 0.1722, 0.8659], ["Ti", 0.3323, 0.7757, 0.6423], ["Ti", 0.3799, 0.3957, 0.9281], ["Ti", 0.7329, 0.222, 0.9368], ["O", 0.9873, 0.3625, 0.5799], ["Ti", 0.0658, 0.2358, 0.6209], ["O", 0.8349, 0.0976, 0.9381], ["O", 0.5616, 0.6757, 0.8139], ["O", 0.7817, 0.763, 0.8029], ["O", 0.8666, 0.8663, 0.4998], ["O", 0.4631, 0.7182, 0.5466], ["O", 0.2463, 0.2933, 0.9138], ["O", 0.315, 0.3506, 0.6809], ["O", 0.4908, 0.5002, 0.9369], ["O", 0.962, 0.2002, 0.7211], ["O", 0.3615, 0.8903, 0.9691], ["O", 0.726, 0.6958, 0.5482], ["Ti", 0.7637, 0.6143, 0.5937], ["Sc", 0.35, 0.9283, 0.7378], ["Ti", 0.9358, 0.1582, 0.8166], ["O", 0.2245, 0.2078, 0.8424], ["Ti", 0.1222, 0.8365, 0.878], ["Ti", 0.5476, 0.2315, 0.8772], ["O", 0.3379, 0.2893, 0.5217], ["O", 0.487, 0.4925, 0.5238], ["O", 0.8862, 0.5172, 0.9523], ["O", 0.1783, 0.9359, 0.7391], ["Sc", 0.7114, 0.6409, 0.8404], ["O", 0.6905, 0.1576, 0.5951], ["O", 0.1766, 0.2362, 0.5837], ["O", 0.2079, 0.4712, 0.8592], ["O", 0.9079, 0.741, 0.9502], ["Ti", 0.9269, 0.905, 0.552], ["O", 0.6394, 0.5241, 0.8782], ["Ti", 0.9264, 0.4271, 0.7978], ["O", 0.6435, 0.1501, 0.9757], ["O", 0.8947, 0.4944, 0.6655], ["O", 0.3478, 0.0747, 0.7063], ["O", 0.471, 0.7292, 0.9365], ["O", 0.6204, 0.6294, 0.4862], ["O", 0.0685, 0.3447, 0.8102], ["Ti", 0.7733, 0.7615, 0.9252], ["Ti", 0.3175, 0.1717, 0.8907], ["O", 0.232, 0.7229, 0.5161], ["O", 0.8139, 0.3205, 0.9702], ["O", 0.014, 0.1138, 0.5939], ["O", 0.4435, 0.6656, 0.6336], ["O", 0.0722, 0.6934, 0.8755], ["O", 0.8657, 0.2817, 0.805], ["Ti", 0.0802, 0.918, 0.7875], ["O", 0.263, 0.4976, 0.5317], ["O", 0.3775, 0.3595, 0.985], ["Ti", 0.9676, 0.6135, 0.9129], ["Sc", 0.6661, 0.9732, 0.9012], ["O", 0.4167, 0.3826, 0.8677], ["O", 0.5281, 0.4395, 0.6549], ["O", 0.0246, 0.9964, 0.5256], ["Ti", 0.115, 0.1167, 0.5458], ["O", 0.4795, 0.0961, 0.5501], ["Ti", 0.9722, 0.4834, 0.6131], ["O", 0.842, 0.9823, 0.5875], ["O", 0.0403, 0.7896, 0.7512], ["O", 0.9783, 0.7509, 0.6725], ["Ti", 0.3787, 0.6373, 0.7326], ["Ti", 0.1767, 0.6069, 0.5482], ["O", 0.0485, 0.5789, 0.5241], ["Ti", 0.5716, 0.6228, 0.5419], ["O", 0.0025, 0.4666, 0.8909], ["O", 0.3675, 0.8729, 0.6005], ["O", 0.4802, 0.3026, 0.5806], ["O", 0.9239, 0.423, 0.7445], ["O", 0.3717, 0.8882, 0.5033], ["O", 0.6319, 0.3247, 0.9142], ["O", 0.3807, 0.5662, 0.7823], ["O", 0.8981, 0.235, 0.6391], ["O", 0.6865, 0.6337, 0.9595], ["O", 0.0219, 0.2815, 0.9375], ["Ti", 0.554, 0.5898, 0.6552], ["Ti", 0.8465, 0.3504, 0.547], ["O", 0.0101, 0.9829, 0.6937], ["O", 0.3693, 0.7648, 0.7647], ["Ti", 0.7075, 0.395, 0.8608], ["O", 0.1042, 0.1856, 0.4968], ["O", 0.6418, 0.9456, 0.8369], ["O", 0.4423, 0.2322, 0.9247], ["O", 0.2991, 0.3728, 0.7889], ["O", 0.0462, 0.9346, 0.9054], ["O", 0.1741, 0.894, 0.8279], ["O", 0.0891, 0.0908, 0.9719], ["O", 0.6562, 0.1335, 0.8899], ["O", 0.4445, 0.124, 0.8543], ["O", 0.1913, 0.2033, 0.7405], ["Ti", 0.577, 0.612, 0.9216], ["Sc", 0.221, 0.4751, 0.6563], ["Ti", 0.9123, 0.381, 0.9281], ["O", 0.2391, 0.7103, 0.5905], ["O", 0.5039, 0.9524, 0.9039], ["Ti", 0.4231, 0.3452, 0.6373], ["O", 0.3712, 0.1945, 0.6363], ["O", 0.9113, 0.6402, 0.6118], ["O", 0.4152, 0.8398, 0.8498], ["O", 0.274, 0.5958, 0.6926], ["Ti", 0.9196, 0.7162, 0.7802], ["O", 0.8638, 0.1996, 0.5482], ["Ti", 0.2823, 0.1889, 0.6872], ["O", 0.7199, 0.647, 0.6515], ["O", 0.1413, 0.1593, 0.6658], ["O", 0.8783, 0.3842, 0.4946], ["Ti", 0.338, 0.4703, 0.8326]]}, "structure_after_r2scan": {"lattice_angstrom": [[12.219, 0.0, 0.0], [0.0, 12.219, 0.0], [0.0, 0.0, 32.243]], "sites_fractional": [["In", 0.9737, 0.9845, 0.4683], ["In", 0.2453, 0.2468, 0.472], ["In", 0.9951, 0.4969, 0.4745], ["In", 0.2815, 0.7927, 0.4647], ["In", 0.4987, 0.0195, 0.4925], ["In", 0.7388, 0.2492, 0.476], ["In", 0.5162, 0.5165, 0.4603], ["In", 0.75, 0.748, 0.4813], ["As", 0.1298, 0.3836, 0.4276], ["As", 0.3801, 0.12, 0.4311], ["As", 0.1223, 0.8823, 0.424], ["As", 0.375, 0.636, 0.4219], ["As", 0.6292, 0.3706, 0.4227], ["As", 0.8685, 0.1319, 0.4272], ["As", 0.6208, 0.885, 0.4369], ["As", 0.8742, 0.6293, 0.4296], ["In", 0.0036, 0.2531, 0.3804], ["In", 0.2547, 0.0068, 0.3787], ["In", 0.9989, 0.747, 0.379], ["In", 0.2506, 0.5028, 0.3777], ["In", 0.4956, 0.2446, 0.3792], ["In", 0.7437, 0.997, 0.3819], ["In", 0.5128, 0.7627, 0.3803], ["In", 0.7554, 0.5047, 0.3789], ["As", 0.125, 0.125, 0.3316], ["As", 0.375, 0.375, 0.3316], ["As", 0.125, 0.625, 0.3316], ["As", 0.375, 0.875, 0.3316], ["As", 0.625, 0.125, 0.3316], ["As", 0.875, 0.375, 0.3316], ["As", 0.625, 0.625, 0.3316], ["As", 0.875, 0.875, 0.3316], ["In", 0.0, 0.0, 0.2842], ["In", 0.25, 0.25, 0.2842], ["In", 0.0, 0.5, 0.2842], ["In", 0.25, 0.75, 0.2842], ["In", 0.5, 0.0, 0.2842], ["In", 0.75, 0.25, 0.2842], ["In", 0.5, 0.5, 0.2842], ["In", 0.75, 0.75, 0.2842], ["As", 0.125, 0.375, 0.2368], ["As", 0.375, 0.125, 0.2368], ["As", 0.125, 0.875, 0.2368], ["As", 0.375, 0.625, 0.2368], ["As", 0.625, 0.375, 0.2368], ["As", 0.875, 0.125, 0.2368], ["As", 0.625, 0.875, 0.2368], ["As", 0.875, 0.625, 0.2368], ["In", 0.0, 0.25, 0.1895], ["In", 0.25, 0.0, 0.1895], ["In", 0.0, 0.75, 0.1895], ["In", 0.25, 0.5, 0.1895], ["In", 0.5, 0.25, 0.1895], ["In", 0.75, 0.0, 0.1895], ["In", 0.5, 0.75, 0.1895], ["In", 0.75, 0.5, 0.1895], ["As", 0.125, 0.125, 0.1421], ["As", 0.375, 0.375, 0.1421], ["As", 0.125, 0.625, 0.1421], ["As", 0.375, 0.875, 0.1421], ["As", 0.625, 0.125, 0.1421], ["As", 0.875, 0.375, 0.1421], ["As", 0.625, 0.625, 0.1421], ["As", 0.875, 0.875, 0.1421], ["In", 0.0063, 0.9906, 0.093], ["In", 0.2561, 0.2446, 0.093], ["In", 0.999, 0.4993, 0.096], ["In", 0.2461, 0.753, 0.0936], ["In", 0.4976, 0.0005, 0.0936], ["In", 0.7464, 0.2542, 0.0927], ["In", 0.5041, 0.4976, 0.0933], ["In", 0.7496, 0.75, 0.094], ["As", 0.1249, 0.3731, 0.0481], ["As", 0.3668, 0.1116, 0.0426], ["As", 0.1319, 0.8732, 0.0405], ["As", 0.3736, 0.6259, 0.0476], ["As", 0.6204, 0.3737, 0.0429], ["As", 0.8771, 0.1207, 0.0501], ["As", 0.6258, 0.8799, 0.0463], ["As", 0.8777, 0.6216, 0.0493], ["In", 0.0245, 0.2229, 0.0047], ["In", 0.2428, 0.0068, 0.9837], ["In", 0.0251, 0.7173, 0.0004], ["In", 0.2667, 0.4805, 0.0035], ["In", 0.4956, 0.2331, 0.9957], ["In", 0.7524, 0.011, 0.9973], ["In", 0.4719, 0.7782, 0.0037], ["In", 0.7619, 0.4935, 0.999], ["Sc", 0.9331, 0.3317, 0.6934], ["O", 0.8424, 0.0402, 0.8238], ["Ti", 0.802, 0.8943, 0.8306], ["Ti", 0.1965, 0.2652, 0.7935], ["O", 0.0435, 0.0607, 0.7836], ["Sc", 0.9983, 0.0802, 0.9233], ["O", 0.0727, 0.3741, 0.6578], ["O", 0.1139, 0.5494, 0.6118], ["O", 0.6302, 0.1384, 0.5033], ["Ti", 0.8659, 0.6368, 0.6793], ["Ti", 0.4887, 0.9633, 0.8375], ["Ti", 0.4251, 0.6953, 0.8191], ["Ti", 0.3997, 0.8372, 0.9161], ["O", 0.0961, 0.621, 0.9539], ["Sc", 0.2153, 0.6072, 0.8997], ["O", 0.8539, 0.658, 0.7328], ["O", 0.8226, 0.3103, 0.8926], ["O", 0.844, 0.6478, 0.8875], ["O", 0.6202, 0.5551, 0.5943], ["Ti", 0.0815, 0.8453, 0.7027], ["O", 0.2512, 0.0432, 0.5552], ["O", 0.8294, 0.4703, 0.5837], ["O", 0.3534, 0.6115, 0.8602], ["O", 0.7844, 0.4703, 0.8254], ["Ti", 0.8486, 0.1276, 0.6011], ["Sc", 0.3522, 0.1577, 0.5771], ["O", 0.1795, 0.8053, 0.6614], ["O", 0.7, 0.3169, 0.5373], ["Sc", 0.1164, 0.3234, 0.8785], ["O", 0.6495, 0.7241, 0.8929], ["O", 0.2496, 0.7832, 0.9067], ["O", 0.4462, 0.972, 0.7862], ["O", 0.5192, 0.6124, 0.7115], ["O", 0.9556, 0.853, 0.8154], ["O", 0.382, 0.7983, 0.6947], ["O", 0.2718, 0.049, 0.9196], ["O", 0.3364, 0.429, 0.6099], ["O", 0.6148, 0.2925, 0.8375], ["O", 0.2757, 0.4985, 0.9398], ["Sc", 0.0737, 0.7191, 0.6228], ["O", 0.0171, 0.8048, 0.5774], ["Ti", 0.6032, 0.2012, 0.5588], ["O", 0.8099, 0.8725, 0.8845], ["Ti", 0.3836, 0.4047, 0.5522], ["O", 0.719, 0.8787, 0.9552], ["O", 0.9617, 0.5797, 0.8024], ["Ti", 0.072, 0.1004, 0.7241], ["Ti", 0.3475, 0.7977, 0.5558], ["O", 0.0111, 0.1648, 0.8687], ["Ti", 0.3334, 0.7558, 0.645], ["Ti", 0.3821, 0.3908, 0.928], ["Ti", 0.7337, 0.2155, 0.9402], ["O", 0.9936, 0.3532, 0.5832], ["Ti", 0.0709, 0.2327, 0.6222], ["O", 0.8406, 0.0947, 0.9437], ["O", 0.5625, 0.6619, 0.8177], ["O", 0.7846, 0.7507, 0.8063], ["O", 0.8661, 0.8648, 0.5029], ["O", 0.4685, 0.7115, 0.5506], ["O", 0.2447, 0.286, 0.9147], ["O", 0.318, 0.3427, 0.6828], ["O", 0.4927, 0.4918, 0.9396], ["O", 0.97, 0.1965, 0.7252], ["O", 0.3627, 0.8829, 0.9713], ["O", 0.7304, 0.6891, 0.5511], ["Ti", 0.7674, 0.6062, 0.5959], ["Sc", 0.3524, 0.9164, 0.7396], ["Ti", 0.9401, 0.1497, 0.8195], ["O", 0.2273, 0.2007, 0.8432], ["Ti", 0.1221, 0.8304, 0.8816], ["Ti", 0.5519, 0.2141, 0.8799], ["O", 0.3428, 0.2812, 0.5251], ["O", 0.4921, 0.4862, 0.5259], ["O", 0.8942, 0.5094, 0.9563], ["O", 0.1831, 0.9233, 0.7424], ["Sc", 0.7122, 0.6294, 0.8426], ["O", 0.6941, 0.1549, 0.5979], ["O", 0.1841, 0.2287, 0.5864], ["O", 0.2038, 0.4664, 0.8597], ["O", 0.9097, 0.7327, 0.9526], ["Ti", 0.9274, 0.8999, 0.5551], ["O", 0.6455, 0.5128, 0.8826], ["Ti", 0.9219, 0.4159, 0.7998], ["O", 0.645, 0.1475, 0.9799], ["O", 0.9004, 0.4878, 0.6683], ["O", 0.3489, 0.0592, 0.7058], ["O", 0.4718, 0.7197, 0.9396], ["O", 0.6237, 0.6264, 0.4888], ["O", 0.0674, 0.3328, 0.8111], ["Ti", 0.7754, 0.7512, 0.9275], ["Ti", 0.3167, 0.1645, 0.8921], ["O", 0.2387, 0.7197, 0.52], ["O", 0.8102, 0.3203, 0.973], ["O", 0.0185, 0.1099, 0.597], ["O", 0.4492, 0.6525, 0.6356], ["O", 0.0712, 0.6876, 0.8787], ["O", 0.8649, 0.2725, 0.8101], ["Ti", 0.0824, 0.9088, 0.7898], ["O", 0.2686, 0.4911, 0.5351], ["O", 0.3749, 0.3528, 0.9856], ["Ti", 0.9686, 0.605, 0.9157], ["Sc", 0.6645, 0.9568, 0.9023], ["O", 0.4121, 0.3839, 0.8682], ["O", 0.5339, 0.4313, 0.6591], ["O", 0.0261, 0.9911, 0.5294], ["Ti", 0.1222, 0.1063, 0.5499], ["O", 0.4869, 0.0919, 0.5528], ["Ti", 0.9763, 0.4771, 0.6159], ["O", 0.8455, 0.9772, 0.5917], ["O", 0.0441, 0.7791, 0.7541], ["O", 0.9816, 0.743, 0.6757], ["Ti", 0.3823, 0.6429, 0.732], ["Ti", 0.1822, 0.6007, 0.5509], ["O", 0.0536, 0.5733, 0.527], ["Ti", 0.5763, 0.6156, 0.5444], ["O", 0.0025, 0.4583, 0.8933], ["O", 0.3734, 0.8588, 0.6061], ["O", 0.4867, 0.2982, 0.5835], ["O", 0.9113, 0.4113, 0.7468], ["O", 0.3792, 0.8847, 0.5076], ["O", 0.6294, 0.3125, 0.9169], ["O", 0.3769, 0.5658, 0.7821], ["O", 0.8986, 0.228, 0.6425], ["O", 0.6896, 0.6257, 0.9621], ["O", 0.021, 0.2734, 0.9408], ["Ti", 0.5603, 0.5811, 0.6586], ["Ti", 0.8536, 0.3437, 0.5495], ["O", 0.0148, 0.9753, 0.6975], ["O", 0.3726, 0.7633, 0.7696], ["Ti", 0.7077, 0.3831, 0.8634], ["O", 0.1161, 0.1722, 0.5003], ["O", 0.6408, 0.9354, 0.8382], ["O", 0.4412, 0.2263, 0.9251], ["O", 0.2943, 0.3683, 0.7894], ["O", 0.0484, 0.9277, 0.9105], ["O", 0.1731, 0.8866, 0.8315], ["O", 0.0897, 0.085, 0.9764], ["O", 0.6607, 0.1197, 0.8947], ["O", 0.4459, 0.1117, 0.8573], ["O", 0.1997, 0.1889, 0.7428], ["Ti", 0.5803, 0.604, 0.9242], ["Sc", 0.2249, 0.4673, 0.6583], ["Ti", 0.9142, 0.3738, 0.9305], ["O", 0.2434, 0.7008, 0.5943], ["O", 0.5036, 0.9421, 0.9069], ["Ti", 0.4284, 0.3389, 0.6405], ["O", 0.3795, 0.1876, 0.6388], ["O", 0.9155, 0.6328, 0.6148], ["O", 0.4158, 0.8306, 0.8523], ["O", 0.2794, 0.5926, 0.6919], ["Ti", 0.9222, 0.7057, 0.7827], ["O", 0.8688, 0.1932, 0.5512], ["Ti", 0.2872, 0.1778, 0.6883], ["O", 0.7236, 0.6392, 0.654], ["O", 0.1454, 0.1537, 0.6682], ["O", 0.8846, 0.3784, 0.497], ["Ti", 0.3333, 0.4673, 0.8323]]}, "definitions": "The barrier for holes is the channel's valence edge less the insulator's, and that for electrons is the insulator's conduction edge less the channel's. By our own rule, the glass's valence edge passes over one filled level for every 20 anions, which in oxides usually puts it 0.2 to 0.7 eV under the highest, and with nitrogen can put it further. Its conduction edge passes over up to as many empty levels that are spread over fewer than ten atoms.", "run_times": ["r²SCAN and HSE06 on the channel's crystal in our DFT code (8 atoms): 52 s on 16 vCPUs (AMD EPYC).", "melt, quench and vibrations of the glass with PET-MAD, 6 runs (116 atoms): 2,890 to 3,212 s each on 4 vCPUs (AMD EPYC).", "r²SCAN relaxation of the glass in our DFT code, 6 runs (116 atoms): 188 to 432 s each on 16 vCPUs (AMD EPYC, Intel Xeon).", "levels of the glass in our DFT code, once with HSE06 and twice with dielectric-dependent PBE0, 6 runs (116 atoms): 326 to 582 s each on 16 vCPUs (AMD EPYC, Intel Xeon).", "melt and quench of the insulator on the channel with PET-MAD, 10 runs (245 atoms): 967 to 2,155 s each on 16 vCPUs (AMD EPYC).", "r²SCAN relaxation of the stack in our DFT code, 10 runs (245 atoms): 308 to 577 s each on 16 vCPUs (AMD EPYC, Intel Xeon)."]}